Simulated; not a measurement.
{"formula": "MgZn7O8", "space_group": "Cm", "property": "point defect", "of": {"defect": "interstitial Zn"}, "method": {"name": "HSE06 supercell at one k-point, with the atoms held where r²SCAN left them after a search in PBEsol, and corrected for its size", "program": "VASP 6.6.1, with our DFT code for the band gap and the permittivities, and pydefect 0.10.1 for the correction", "known_error": "This sort of defect wasn't checked systematically, but donors' levels deeper than 0.1 eV were 0.3 eV from measured ones on average, and anion vacancies' 0.5 eV."}, "notes": ["Charges from +2 to 0 were calculated, in a supercell of 64 atoms whose images lie 10.0 Å apart. There, at one mean-value k-point, away from Γ, VASP relaxed five defect structures with PBEsol, and then, with r²SCAN, the best at each charge that the defect held. A relaxation stops, often at its first step in the second functional, once it is predicted to gain under 4 meV more in the first or 8 meV in the second, and that gain is counted. One that runs out of steps may have up to 50 meV left. The size correction (after Kumagai and Oba) uses a static permittivity of 8.2 to 9.1 by axis.", "Only its likeliest places were calculated, so a lower one may have been missed. Only the nearest neighbours are listed, so longer bonds may be left out.", "The remaining notes are on the crystal's structure and ground state.", "The gap of an oxide of Zn, Cd, In or tetravalent Sn in r²SCAN is often half the real one."], "caution": "Some of these results are doubtful; see the notes after them.", "values": {"host_band_gap_eV": 2.82, "stable_charges": [2, 1, 0], "further_charges_may_be_stable": true, "transition_levels": [{"charges": "+2/+1", "above_valence_band_eV": 2.64, "below_conduction_band_eV": 0.18, "kind": "shallow donor"}, {"charges": "+1/0", "above_valence_band_eV": 2.77, "below_conduction_band_eV": 0.04, "kind": "shallow donor"}]}, "structure": {"cell": {"a": 10.398, "b": 6.478, "c": 7.649, "beta": 132.82}, "sites": [["Mg", "2a", 0, 0, 0], ["Zn", "2a", 0.0854, 0, 0.6678], ["Zn", "2a", 0.5023, 0, 0.0019], ["Zn", "2a", 0.5832, 0, 0.6656], ["Zn", "4b", 0.2499, 0.2514, 0.4994], ["Zn", "4b", 0.3349, 0.2482, 0.167], ["O", "2a", 0.1894, 0, 0.9999], ["O", "2a", 0.2754, 0, 0.6672], ["O", "2a", 0.6926, 0, 0.0006], ["O", "2a", 0.775, 0, 0.6682], ["O", "4b", 0.0245, 0.2493, 0.166], ["O", "4b", 0.441, 0.2505, 0.5001]], "relaxed_in": "r²SCAN", "starting_structure": "an ordered model of a disordered alloy, made by putting other elements into a structure from the Materials Project or the Crystallography Open Database and relaxing it with the learned potential PET-OMat"}, "ground_state": {"method": "r²SCAN", "program": "our DFT code", "energy_above_hull_meV_per_atom": 12, "magnetic_order": "none"}, "notes_on_the_results": {"notes": ["VASP then ran HSE06 on two of the defect's structures and on the perfect cell, with the atoms held. Those are the states that were stable in r²SCAN or might become so, and the hybrid hasn't tested any other charge. The valence-band top is the perfect cell's highest level, moved by r²SCAN's step from its k-point to the true top, and the gap of 2.8 eV is HSE06's by our DFT code.", "As the Fermi level rises through the gap, the defect's charge goes from +2 to +1, then 0. (+2/+1) is shallow: no deeper state of its electron was found, and a hydrogen-like model with a calculated band mass of 0.23 free-electron masses binds it by roughly 0.18 eV. (+1/0) is shallow: no deeper state of its electron was found, and a hydrogen-like model with a calculated band mass of 0.23 free-electron masses binds it by roughly 0.044 eV. No negative state was found to be stable in the gap.", "Counting from the valence-band top, the study from r²SCAN's energies, in the same gap, has (+2/+1) shallow, about 0.18 eV from the conduction-band bottom by a hydrogen-like model; (+1/0) shallow, about 0.044 eV from the conduction-band bottom by a hydrogen-like model.", "At a charge of +2, it has 6 O at 2.02 to 2.36 Å and 2 Zn at 2.40 Å.", "In HSE06 some of the charge is in a band at a charge of +1, so that state is left out.", "No run was made at a negative charge, since the search stops where PBEsol shows no level of the defect's own for more electrons, so such a state isn't ruled out.", "These further numbers aren't settled. A state at a charge of +1 isn't counted, since some of the charge is in a band. If it is counted, then by HSE06's own states, at +2 and +1, (+2/+1) lies 0.08 eV below the conduction-band bottom. The energy of so spread an electron depends on the cell. At its one k-point, the perfect crystal's lowest empty level lies 0.96 eV above the conduction-band bottom, and the electron gains up to 0.17 eV by exchange with itself.", "A shallow level's depth isn't the hybrid's own, since the model takes its mass and permittivity from the study in r²SCAN. HSE06 often makes so wide a gap too narrow, by a few tenths of an eV or, in the widest, by over 2 eV, so levels may lie further from one edge or both than is given, and one just inside the true gap may be missed."]}, "run_times": {"this_property": ["Our DFT code, r²SCAN single point (16 atoms, 45 k-points): 9 s on 4 vCPUs (AMD EPYC 9R45).", "Our DFT code, HSE06 single point (16 atoms, 45 k-points): 49 s on 16 vCPUs (Intel Xeon 6975P-C).", "Our DFT code, r²SCAN single point with band energies (16 atoms, 100 k-points, bands at 4 k-points): 26 s on 4 vCPUs (Intel Xeon 6975P-C).", "Our DFT code, r²SCAN DFPT Γ-point phonons, permittivity and Born charges with their ground state (16 atoms, 96 k-points, 336-point k-mesh for the density and further k-points of its own for the field's response): 19 min on 4 vCPUs (Intel Xeon Platinum 8488C).", "pydefect, finite-size charge corrections, 6 runs: 2 to 3 s each on 4 vCPUs (AMD EPYC), summing to 16 s.", "Its runs, timed or not, include those on the perfect crystal, and the semilocal search for the defect's structures."]}}